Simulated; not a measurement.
{"formula": "CrCl3", "space_group": "C2/m", "property": "magnetic ground state among collinear orders", "method": {"name": "r²SCAN+U+rVV10 (U = 1 eV on Cr)", "program": "dft", "known_error": "On oxides and halides with a U in our tests, it told rightly whether a magnet has a net moment or is an antiferromagnet in 158 of 184, missed measured ordered moments by 0.3 μB on average, and gave an order to 10 of 11 that really have none. Its competing phases and elements may have used one too. Put on one zero, their energies agreed within 0.13 meV per atom in nine of ten, but about one magnetic run in fifty ended in another state."}, "notes": ["The moments are spins alone, and a site's is that within a sphere whose radius is about 0.4 of its atom's shortest bond.", "In our tests on five chlorides and bromides, the gap in r²SCAN with a U was up to 1.5 eV too narrow."], "caution": "Some of these results are doubtful; see the notes after them.", "structure": {"cell": {"a": 5.976, "b": 10.345, "c": 6.086, "beta": 108.55}, "sites": [["Cr", "4g", 0, 0.1666, 0], ["Cl", "4i", 0.2211, 0, 0.2331], ["Cl", "8j", 0.251, 0.3236, 0.2307]], "relaxed_in": "r²SCAN+U+rVV10 (U = 1 eV on Cr)", "starting_structure": "a calculated one from the Materials Project"}, "values": {"magnetic_order": "ferromagnetic", "kind_of_order_is_decided_in_this_method": false, "net_moment_μB_per_formula_unit": 3.0, "magnetisation_T": 0.39, "site_moments_μB": {"Cr": 2.74}, "list_of_orders": [{"order": "parallel spins", "energy_meV_per_magnetic_atom": 0}, {"order": "spins opposed in none of the Cr–Cr pairs at 3.45 Å, all at 6.09 Å and all at 6.11 Å", "energy_meV_per_magnetic_atom": 0.0}, {"order": "spins opposed in 1/3 of the Cr–Cr pairs at 3.45 Å, none at 6.09 Å and none at 6.11 Å", "energy_meV_per_magnetic_atom": 5.1}, {"order": "spins opposed in 1/3 of the Cr–Cr pairs at 3.45 Å, all at 6.09 Å and all at 6.11 Å", "energy_meV_per_magnetic_atom": 5.2}, {"order": "spins opposed in all of the Cr–Cr pairs at 3.45 Å, none at 6.09 Å and all at 6.11 Å", "energy_meV_per_magnetic_atom": 14.2}]}, "measured": ["Measured on CrCl3 (vacancy-ordered CdCl2 type): ordered moment 3 μB (for Cr).", "Measured on CrCl3 (phase not stated): saturation magnetisation 0.388 T (1.5 K).", "Measured on CrCl3 (phase not stated): saturation magnetisation 0.388 T.", "Measured on CrCl3 (BiI3 type, R-3): saturation magnetisation 0.39 T.", "Measured on CrCl3 (rhombohedral low-temperature phase, R-3): saturation moment per atom 0.75 μB (in a saturating field, 2 K, magnetization).", "Measured on CrCl3 (R-3): saturation moment per atom 0.72 μB (in a saturating field, magnetometry)."], "ground_state": {"method": "r²SCAN+U+rVV10", "program": "dft", "energy_above_hull_meV_per_atom": 0}, "notes_on_the_results": {"notes": ["By their coarse meshes of k-points, the list's energies can be several meV off.", "The magnetic order is undecided, since the lowest states are too close to rank with confidence. One of them has opposed spins and no net moment, and the values are for another.", "This is the lowest state found from 14 collinear starts. The list's distances and energies, per Cr, are from rougher runs with fewer k-points, on the structure relaxed from parallel spins. With the full k-points, and relaxed only where that promised a gain, the best other state lies within 0.1 meV per Cr of it. The gap depends on the order: in r²SCAN+U+rVV10 and on the same k-points, another state, with opposed spins and no net moment, has a gap that is 0.20 eV wider. The list leaves out further states, from +5.5 up."]}}